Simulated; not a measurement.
{"formula": "Li2CdNpF8", "space_group": "I-4", "property": "relaxed structure and formation energy", "method": {"name": "r²SCAN+U (U = 1 eV on Np)", "program": "dft", "known_error": "On 18 oxides and halides of Np and Pu in our tests, each left out of the fit of its elements' energies, it missed measured formation enthalpies by 0.04 eV per atom on average, but, partly against estimated enthalpies, it put some halides 0.05 to 0.27 too low."}, "notes": ["A learned potential took the relaxation's first steps, and DFT finished it. No distortion of lower symmetry was looked for, except any that an order of spins or orbitals brings, so the crystal may be unstable against one.", "The values with spin–orbit coupling rest on a further run, with no atom moved and the spins started along c. All the others leave it out.", "The hull is built from a list of measured and predicted phases of these elements, in the same method. Most of those were relaxed by a learned potential and then loosely by DFT, which in a few left the potential's cell as it was.", "The energies of the metals with a U, and of O₂, F₂ and Cl₂, each have a shift that is fitted to measured formation enthalpies.", "In our tests on halides, partly against estimated enthalpies, the method favoured trivalent Np too much, by up to 0.25 eV per atom, which bears on the energy above the hull.", "A label such as Li1 counts that element's sites, in the structure's order.", "The formation energy is relative to bcc Li, hcp Cd, Np's fitted energy and F₂'s fitted energy.", "Our list of phases has no other structure of this formula, so none was compared.", "The moments on neptunium are the spins alone, without the orbital moment, which opposes the spin and is usually as large or larger. The real moments on neptunium, and their order, may be quite different, or they may vanish.", "Neptunium has no stable isotope, so this crystal is radioactive.", "The formation energy isn't corrected for spin–orbit coupling.", "In our tests on NpO₂ and PuO₂, the gap in r²SCAN+U was 0.9 to 1.4 eV too narrow (against the measured gaps in McCleskey et al., J. Appl. Phys. 113, 013515, 2013).", "With spin–orbit coupling a gap in r²SCAN+U is usually too narrow, so it needn't be nearer the real one than the gap without.", "r²SCAN+U can choose the wrong magnetic order, or give one to a crystal that really has none."], "caution": "Some of these results are doubtful; see the notes after them.", "structure": {"cell": {"a": 5.184, "c": 10.91}, "sites": [["Li", "2a", 0, 0, 0], ["Li", "2c", 0, 0.5, 0.25], ["Cd", "2b", 0, 0, 0.5], ["Np", "2d", 0, 0.5, 0.75], ["F", "8g", 0.1652, 0.27, 0.9115], ["F", "8g", 0.1709, 0.7738, 0.3329]], "relaxed_in": "r²SCAN+U (U = 1 eV on Np)", "before_relaxation": {"source": "a calculated one from the Alexandria database", "space_group": "I-4", "cell": {"a": 5.278, "c": 11.047}, "sites": [["Li", "2a", 0, 0, 0], ["Li", "2c", 0, 0.5, 0.25], ["Cd", "2b", 0, 0, 0.5], ["Np", "2d", 0, 0.5, 0.75], ["F", "8g", 0.1629, 0.2766, 0.9126], ["F", "8g", 0.1748, 0.7757, 0.3296]]}}, "values": {"formation_energy_eV_per_atom": -3.345, "energy_above_hull_meV_per_atom": 8, "band_gap_eV": 2.44, "gap_is_direct": false, "least_direct_gap_eV": 2.46, "density_g_per_cm3": 5.84, "volume_Å3_per_atom": 12.22, "magnetic_order": "ferromagnetic", "kind_of_order_is_decided_in_this_method": false, "net_moment_μB_per_formula_unit": 3.0, "band_gap_with_spin_orbit_eV": 2.23, "dimensions_of_bonding": 3, "is_polar": false, "nearest_neighbours_Å": {"Li–F": 1.9, "Np–F": 2.26, "Cd–F": 2.32}, "neighbours": {"Li1": "4 F at 1.90 Å [LiF₄ tetrahedron, angles 105 to 119°]", "Li2": "4 F at 1.90 Å [LiF₄ tetrahedron, angles 103 to 123°]", "Cd": "8 F (4 at 2.32 and 4 at 2.34 Å) [CdF₈ triangular dodecahedron]", "Np": "8 F (4 at 2.26 and 4 at 2.29 Å) [NpF₈ triangular dodecahedron]", "F1": "1 Li at 1.90 Å, 1 Np at 2.29 Å and 1 Cd at 2.32 Å", "F2": "1 Li at 1.90 Å, 1 Np at 2.26 Å and 1 Cd at 2.34 Å"}, "shortest_distances_of_other_pairs_Å": {"Li–Cd": 3.67, "Li–Np": 3.67, "Li–Li": 3.76, "Cd–Np": 3.76}, "lowest_mixture_of_other_formulas": [{"formula": "LiNpF5", "space_group": "I4_1/a", "share_of_atoms": 0.583, "formation_energy_eV_per_atom": -3.762, "structure_is_from": "OQMD"}, {"formula": "CdF2", "space_group": "Fm-3m", "share_of_atoms": 0.25, "formation_energy_eV_per_atom": -2.509, "structure_is_from": "the Materials Project"}, {"formula": "LiF", "space_group": "Fm-3m", "share_of_atoms": 0.167, "formation_energy_eV_per_atom": -3.182, "structure_is_from": "the Materials Project"}], "energy_above_that_mixture_meV_per_atom": 8}, "notes_on_the_results": {"notes": ["The lowest orders that were compared lie within 1 meV per magnetic atom of each other, so in this method the crystal would order only below about 10 K, if at all, unless other pairs of spins couple more strongly.", "Through its 4 F, each Li shares corners with 4 Cd and 4 Np. Through its 8 F, Cd shares edges with 4 Np, and corners with 8 Li. Through its 8 F, Np shares edges with 4 Cd, and corners with 8 Li.", "The magnetic order is undecided, since the lowest states are too close to rank with confidence.", "Occupations of the f shells' natural orbitals, out of 1 for each spin, with U = 1 eV on Np: Np, majority 1.00, 0.99 × 2, 0.09, 0.06 × 2, 0.05 and minority 0.08, 0.05 × 3, 0.04 × 2, 0.03. These 5f orbitals are found without spin–orbit coupling, which would mix them, so the real states are combinations of them.", "The electrons with a U may settle in several states, and this is the lowest that a search found in this cell.", "The band gap is indirect, from the zone-boundary point k = (0, 0, 1) to the zone-boundary point k = (0.5, 0.5, 0.5). Both edges of the gap belong to the majority spin. The least direct gap within one spin lies at the zone-boundary point k = (0, 0, 1). Here k is in the reciprocal axes of the conventional cell."]}, "run_times": {"relaxation_and_ground_state": ["The learned potential PET-OMat, first guess at the structure, which DFT may not use (12 atoms): 8 s on 4 vCPUs (Intel Xeon).", "r²SCAN+U single point, 9 runs (12 atoms): from 15 s (32 k-points, spin-polarised, light settings) to 1.7 min (245 k-points, spin-polarised) on 4 vCPUs (Intel Xeon), summing to 7.1 min.", "r²SCAN+U single point, 4 runs (24 atoms, spin-polarised): from 12 s (64 k-points, light settings) to 78 s (128 k-points) on 16 vCPUs, summing to 2.6 min.", "r²SCAN+U search for the lowest filling of the orbitals, 2 runs (12 atoms, 16 k-points, spin-polarised, light settings): 18 to 84 s each on 4 vCPUs (Intel Xeon).", "r²SCAN+U relaxation (12 atoms, 75 k-points, spin-polarised, 7 steps): 56 s on 16 vCPUs (Intel Xeon).", "r²SCAN+U single point with band energies, 2 runs (12 atoms, 256 k-points, spin-polarised): 31 s (bands at 16 k-points) and 40 s (bands at 80 k-points) on 16 vCPUs (Intel Xeon).", "r²SCAN+U single point with band energies (12 atoms, 4×4×4 k-mesh, bands at 14 k-points, spin-polarised): 47 s on 4 vCPUs (Intel Xeon).", "r²SCAN+U+SOC single point with band energies, 2 runs (12 atoms, 4×4×4 k-mesh): 48 s (bands at 14 k-points) and 2.6 min (with a search for the band edges over many further k-points) on 16 vCPUs (Intel Xeon).", "Together these used 2.8 vCPU-hours."]}}